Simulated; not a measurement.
{"formula": "La6In2CO", "space_group": "Fm-3m", "property": "surface energy and work function", "of": {"face": "(1 1 1)", "termination": "half a plane of O, with La3In at 1.50 Å beneath it as cut"}, "method": {"name": "r²SCAN on a slab", "program": "dft", "known_error": "In our r²SCAN tests, work functions were 0.2 eV too low on average and up to 0.7 (37 faces of 16 crystals), and five elements' mean surface energies within 21% of measurement; compounds' are untested."}, "notes": ["The surface stress is rough: in our test on one face of a metal, it went from 0.8 to 1.9 N/m with the mesh and the thickness.", "The cut leaves half of one plane on each side, and a face that ends in a whole plane can have very different values.", "The cut breaks 13.0 La–In (3.66 Å), 13.0 La–La (3.68 Å) and 6.5 La–O (2.60 Å) bonds per nm², for the two new faces together.", "The slab is bare and stoichiometric. A learned potential (PET-OMat) chose its cut and starting positions, from which r²SCAN relaxed it. A reconstruction may have been missed, and no other thickness was tried."], "structure": {"cell": {"a": 10.34}, "sites": [["La", "24e", 0.2487, 0, 0], ["In", "8c", 0.25, 0.25, 0.25], ["C", "4a", 0, 0, 0], ["O", "4b", 0.5, 0.5, 0.5]], "relaxed_in": "r²SCAN", "starting_structure": "a calculated one from the Alexandria database", "slab": {"atoms": 60, "thickness_A": 17.9, "surface_cell": {"a": 7.31, "b": 12.66, "gamma": 90.0}}}, "values": {"surface_energy_J_per_m2": 0.88, "work_function_eV": 3.14, "tensile_surface_stress_averaged_over_directions_N_per_m": 0.5, "outer_atoms_move_out_from_slab_middle_A": {"O": -0.58}}, "ground_state": {"method": "r²SCAN", "program": "dft", "energy_above_hull_meV_per_atom": 0, "magnetic_order": "none"}, "notes_on_the_results": {"notes": ["Another cut of this face gives 0.91 J/m², as the mean of its two sides."]}, "run_times": {"this_property": ["The learned potential PET-OMat, first guess at the structure, which DFT may not use (10 atoms): 8 s on 4 vCPUs (Intel Xeon).", "The learned potential PET-OMat, screening and relaxations of candidate slabs, 3 runs (at most 112 atoms): from 49 s (1 face) to 2.9 min (8 faces) on 16 vCPUs (AMD EPYC), summing to 4.6 min.", "r²SCAN relaxation in a fixed cell, 4 runs (cell with vacuum, 5 steps): from 39 s (30 atoms, 25 k-points) to 1.9 min (60 atoms, 15 k-points) on 16 vCPUs (Intel Xeon), summing to 5.5 min.", "r²SCAN single point, 5 runs: from 55 s (30 atoms, 64 k-points, cell with vacuum) to 3.9 min (60 atoms, 40 k-points, cell with vacuum) on 16 vCPUs (Intel Xeon), summing to 9.7 min.", "r²SCAN single point, 3 runs (10 atoms): from 99 s (704 k-points) to 2.2 min (864 k-points) on 4 vCPUs (Intel Xeon), summing to 5.8 min.", "Together these used 5.7 vCPU-hours.", "These runs were for 4 cuts of its faces together."]}}